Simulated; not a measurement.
{"formula": "Ba2InAsTe5", "space_group": "Cmc2_1", "property": "spin–orbit splittings at the band edges", "method": {"name": "r²SCAN with spin–orbit coupling", "program": "dft", "known_error": "In our tests on 11 semiconductors with no atom heavier than tellurium, r²SCAN's split-off energies were typically 5% under the measured ones (in Carrier and Wei, arXiv:cond-mat/0403409), while its gaps are usually too narrow, and its spin splittings have had only one test against measurement (Sakano et al., arXiv:1205.3005)."}, "notes": ["The bands, and so the gap, were made self-consistent with spin–orbit coupling, with no atom moved.", "Coordinates of k are in the reciprocal axes of the conventional cell.", "The remaining notes are on the crystal's structure and ground state.", "Without spin–orbit coupling, a narrow gap in r²SCAN+rVV10 of a compound of Sb, Te, Hg or Tl can be too wide as well as too narrow.", "With spin–orbit coupling a gap in r²SCAN+rVV10 is usually too narrow, so it needn't be nearer the real one than the gap without."], "values": {"r²SCAN_gap_without_the_coupling_eV": 1.09, "r²SCAN_gap_with_the_coupling_eV": 0.94, "valence_top_at": "near k = (0.26, 0.01, 0)", "conduction_bottom_at": "near k = (0.01, 0.9, 0.04)", "valence_spin_splitting_meV": 130, "conduction_spin_splitting_meV": 12, "conduction_spin_splitting_coefficient_α_eV_Å": 0.6}, "structure": {"cell": {"a": 4.503, "b": 20.308, "c": 13.859}, "sites": [["Ba", "4a", 0, 0.1132, 0], ["Ba", "4a", 0, 0.1309, 0.3853], ["In", "4a", 0, 0.433, 0.2405], ["As", "4a", 0, 0.2208, 0.6683], ["Te", "4a", 0, 0.047, 0.6244], ["Te", "4a", 0, 0.281, 0.0369], ["Te", "4a", 0, 0.3039, 0.3184], ["Te", "4a", 0, 0.3503, 0.6906], ["Te", "4a", 0, 0.4969, 0.911]], "relaxed_in": "r²SCAN+rVV10", "starting_structure": "a calculated one from the Alexandria database"}, "ground_state": {"method": "r²SCAN+rVV10", "program": "dft", "energy_above_hull_meV_per_atom": 26, "magnetic_order": "none"}, "notes_on_the_results": {"notes": ["Without the coupling, neither edge is a threefold level that lies clear of the other bands, so no split-off energy is given.", "Spins at the valence edge: the band's two branches lie 134 meV apart, with their spins along [0 1 0]. The edge is a valley away from the k-points at which time reversal makes them meet, so it has no linear coefficient. Of such points the band comes nearest to the edge at Γ, 36 meV lower, near which its branches part by 2αk, with α of 0.26 eV Å along [1 0 0] and next to nothing across it.", "Spins at the conduction edge: the band's two branches lie 12 meV apart. The edge lies 0.038 Å⁻¹ from the zone-boundary point k = (0, 1, 0), where time reversal makes them meet, and 3.3 meV lower than the band there. Near that point they part by 2αk, with a linear coefficient α of 0.60 eV Å along [1 0 0] and next to nothing across it. The edge's offset is partly in a direction with less splitting, and parts the levels only as 0.010 Å⁻¹ would at the largest α. The spins keep mostly to one axis, along [0 1 0]. Their component along it makes up 100% of their squared length, with each direction of k weighted by its splitting squared. Rashba's pattern makes up 56% of the spins' squared length, with the same weights."]}, "run_times": {"this_property": ["r²SCAN single point (18 atoms, 20 k-points): 22 s on 4 vCPUs (AMD EPYC).", "r²SCAN single point (18 atoms, 81 k-points): 19 s on 16 vCPUs (AMD EPYC).", "r²SCAN single point with band energies, 3 runs (18 atoms, 20 k-points): from 15 s to 23 s (both of those: bands at 28 k-points) on 16 vCPUs, summing to 56 s.", "r²SCAN+SOC single point with band energies (18 atoms, 20 k-points, with a search for the band edges over many further k-points): 3.2 min on 16 vCPUs (AMD EPYC).", "Together these used 73 vCPU-minutes."]}}